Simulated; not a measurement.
{"material": "amorphous Al₇₁Hf₂₉ oxide", "nominal_atomic_percent": {"Al": 26.84, "Hf": 10.96, "O": 62.19}, "how_its_cells_were_made": "The learned potential PET-MAD-S 1.6 cooled 6 melts of about 100 atoms (starting temperature 3500 to 4500 K) at 78 to 99 K/ps, with its pressure corrected to DFT's, to 45% of their starting temperature, and then to 300 K in a few ps. VASP, in r²SCAN+rVV10 without spin, then relaxed each glass's atoms and volume at 0 K. Springs kept the hot anions from pairing. So fast a quench leaves more disorder than a real glass has, and the composition may really crystallise or unmix.", "cell": "Number 5 of 6. One cell's values scatter about the glass's.", "atoms_in_the_cell": {"Al": 26, "Hf": 11, "O": 61}, "structure": {"method": "A learned potential's quench, last relaxed in r²SCAN+rVV10 by our DFT code.", "cubic_cell_side_angstrom": 10.523, "positions_angstrom": {"Al": [[1.57, 4.66, 10.26], [9.41, 7.46, 4.07], [8.26, 3.9, 2.62], [3.23, 1.71, 4.75], [8.53, 5.72, 6.59], [0.82, 4.48, 7.36], [6.07, 3.82, 7.64], [4.58, 5.26, 0.53], [5.37, 10.1, 2.49], [7.25, 10.12, 0.34], [9.64, 5.9, 1.39], [10.34, 6.8, 8.99], [2.14, 6.49, 2.13], [6.56, 8.45, 4.75], [5.28, 8.05, 10.35], [9.93, 2.22, 1.07], [6.63, 5.23, 4.76], [3.32, 4.86, 5.49], [10.31, 0.06, 7.08], [5.18, 9.41, 7.35], [2.4, 10.24, 6.78], [8.52, 10.42, 3.45], [1.87, 7.24, 6.16], [4.51, 3.52, 2.95], [7.41, 5.37, 10.37], [3.51, 2.72, 7.48]], "Hf": [[7.83, 8.55, 8.09], [4.98, 2.15, 10.48], [2.12, 8.8, 9.41], [4.23, 7.0, 3.74], [0.95, 1.73, 9.22], [1.13, 3.72, 3.43], [1.41, 9.36, 4.11], [9.1, 2.63, 6.1], [6.45, 1.47, 5.09], [10.09, 9.35, 1.0], [2.38, 1.07, 1.66]], "O": [[0.66, 2.01, 2.28], [2.57, 3.31, 4.94], [10.32, 9.95, 3.07], [4.83, 2.17, 4.11], [8.59, 6.13, 4.9], [10.19, 0.81, 0.01], [8.4, 9.11, 9.95], [4.88, 2.47, 8.52], [3.6, 6.65, 5.57], [1.83, 3.12, 7.95], [9.08, 6.08, 10.17], [3.55, 9.57, 8.0], [6.5, 1.03, 10.3], [5.89, 6.39, 10.47], [10.04, 1.73, 7.62], [1.19, 10.42, 8.25], [1.64, 9.86, 0.8], [8.81, 9.83, 7.14], [8.37, 10.2, 1.68], [6.68, 0.3, 3.41], [10.5, 3.16, 4.91], [4.78, 4.84, 4.14], [6.24, 6.83, 4.13], [0.42, 3.27, 10.46], [6.39, 8.31, 6.53], [8.53, 1.1, 4.86], [0.81, 5.37, 8.86], [2.47, 8.04, 2.92], [9.75, 7.46, 2.27], [1.32, 7.69, 7.84], [5.95, 8.91, 8.92], [7.33, 3.72, 4.11], [5.28, 3.75, 1.33], [2.92, 3.03, 2.37], [3.57, 7.85, 10.24], [2.78, 1.6, 10.19], [2.63, 0.47, 3.66], [8.4, 2.46, 1.72], [9.59, 4.41, 7.07], [4.43, 0.8, 1.59], [0.86, 0.05, 5.75], [9.95, 4.57, 2.61], [0.44, 7.71, 4.95], [6.84, 5.19, 6.56], [3.29, 4.53, 10.16], [7.08, 2.63, 6.66], [3.91, 6.19, 1.85], [5.92, 9.12, 1.09], [2.65, 8.88, 5.69], [5.05, 8.92, 3.79], [0.31, 8.08, 10.09], [2.09, 5.5, 3.56], [7.82, 5.25, 1.57], [1.03, 5.81, 0.98], [5.63, 0.16, 6.23], [6.74, 4.24, 9.23], [8.22, 8.81, 4.26], [4.37, 4.08, 6.76], [9.01, 6.98, 7.74], [3.2, 1.28, 6.46], [1.7, 5.42, 6.25]]}}, "density": {"method": "The volume that VASP's r²SCAN+rVV10 gave after the learned potential's quench.", "known_error": "It was 4% from the measured density (root mean square) in 45 oxide glasses and dense films.", "g_per_cm3": 5.19}, "thermal_conductivity": {"method": "Calculated by the harmonic theory of Allen and Feldman, in r²SCAN+rVV10 without spin, by our plane-wave PAW DFT code. That relaxed the cell's atoms again at its volume, to 0.003 eV/Å, and found its force constants by perturbation theory, at 500 eV and Γ. They were interpolated to 4×4×4 wavevectors, with the long-ranged forces of the Born charges. A mode's diffusivity sums its couplings to the others by the heat flux, and we gave that sum's delta function a Gaussian's standard deviation of 1.4 meV, which is four spacings of the lower half of the modes. The modes have Bose–Einstein statistics, and the structure is frozen at every temperature. Anharmonicity, the long free paths of sound waves, any electrons' heat and a film's interfaces are left out.", "known_error": "It usually reads low, and it failed its check on films. For about 55 bulk oxide glasses at room temperature, it gave a median 0.8 of the measured value, and 0.65 to 1.1 for eight in ten. About a quarter of those were measured as diffusivities, which we multiplied by our own heat capacities. For 19 oxide and nitride films the median was 0.8 too, but that range was 0.5 to 1.6, and it predicted the changes between one laboratory's films no better than assuming none. In–Zn and In–Ga–Zn oxides read 0.45 to 0.75, and no oxide of Hf or Zr could be checked. Other temperatures are nearly unchecked, and the cold values can be much lower still, as Si₃N₄'s was at 100 K.", "at_300_k_w_per_m_k": 0.939, "along_x_y_and_z_at_300_k_w_per_m_k": [0.98, 0.866, 0.972], "by_temperature_w_per_m_k": {"100 K": 0.388, "150 K": 0.583, "200 K": 0.736, "250 K": 0.852, "300 K": 0.939, "400 K": 1.05, "500 K": 1.12, "600 K": 1.16}}, "dielectric_response": {"method": "Perturbation theory in r²SCAN+rVV10 by our DFT code, on a shifted 2×2×2 mesh, with the ions' part from the harmonic modes at Γ. One soft mode can dominate that part in a cell.", "known_error": "These weren't themselves checked against measurements. In 356 oxide cells both constants were a median 2% above those of a method in VASP, whose static constant erred by about 25% against measured oxides. That one was 1.6 to 1.8 times too high for five of nine films with much La or Zr, and only 0.4 to 0.6 of the four highest measured constants, those of Nb₂O₅, SrTa₂O₆, LaLuO₃ and a bismuth borate.", "electronic_dielectric_constant": 3.22, "static_dielectric_constant": 10.9, "mean_born_charges_e": {"Al": 2.84, "Hf": 4.58, "O": -2.04}}, "run_times": ["r²SCAN+rVV10 relaxation, perturbation theory with a field and Allen–Feldman sums in our DFT code (98 atoms): 485 s on 16 vCPUs (AMD EPYC)."]}